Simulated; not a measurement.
{"formula": "Ga4AsP3", "space_group": "P-43m", "property": "Seebeck coefficient against doping and temperature", "of": {"carriers": "electrons"}, "method": {"name": "Boltzmann equation at a constant relaxation time, on HSE06's bands with spin–orbit coupling, as our own script fitted them to its levels and r²SCAN's", "program": "The DFT code and BoltzTraP2 26.3.1"}, "notes": ["Each mass is that of one parabolic band with as many electrons and the same conductivity or Seebeck coefficient.", "While one sign of carrier conducts, the coefficient depends on how the relaxation time changes with energy, and not on its length. The second set of values has scattering in proportion to the density of states, which in doped crystals missed measurements by more, nearly always falling short, and sometimes had the wrong sign.", "Doping only moves the Fermi level in the static crystal's bands, which is crude at 10²¹ per cm³. Phonon drag and polarons are left out, and whether the crystal can be so doped or so heated isn't calculated.", "The remaining notes are on the crystal's structure and ground state.", "The gap in r²SCAN is typically 20 to 30% too narrow, by our tests."], "caution": "Some of these results are doubtful; see the notes after them.", "structure": {"cell": {"a": 5.505}, "sites": [["Ga", "4e", 0.2542, 0.2542, 0.2542], ["As", "1a", 0, 0, 0], ["P", "3c", 0, 0.5, 0.5]], "relaxed_in": "r²SCAN", "starting_structure": "an ordered model of a disordered alloy, made by putting other elements into a structure from the Materials Project or the Crystallography Open Database and relaxing it with the learned potential PET-OMat"}, "values": {"net_doping_per_cm3": [1e+18, 1e+19, 1e+20, 1e+21], "seebeck_coefficient_microvolt_per_K": {"300 K": [-348, -167, -68, -60], "600 K": [-469, -280, -152, -109], "900 K": [-586, -394, -242, -148]}, "seebeck_coefficient_with_scattering_by_density_of_states_microvolt_per_K": {"300 K": [-290, -112, -12, -24], "600 K": [-382, -190, -49, -41], "900 K": [-449, -255, -95, -59]}, "conductivity_over_relaxation_time_1e18_per_ohm_m_s": {"300 K": [0.078, 0.73, 5.3, 58], "600 K": [0.064, 0.62, 5.3, 59], "900 K": [0.058, 0.58, 5.5, 61]}, "undoped_seebeck_coefficient_microvolt_per_K": {"900 K": 28}, "undoped_seebeck_coefficient_with_scattering_by_density_of_states_microvolt_per_K": {"900 K": -604}, "undoped_conductivity_over_relaxation_time_1e18_per_ohm_m_s": {"900 K": 4.3e-05}, "undoped_carriers_of_each_sign_per_cm3": {"900 K": 370000000000000.0}, "fermi_level_above_the_conduction_band_bottom_eV": {"300 K": [-0.04, 0.04, 0.18, 0.47], "600 K": [-0.14, -0.02, 0.16, 0.45], "900 K": [-0.28, -0.1, 0.11, 0.43]}, "conductivity_mass_in_electron_masses": {"300 K": [0.36, 0.39, 0.53, 0.48], "600 K": [0.44, 0.45, 0.53, 0.47], "900 K": [0.48, 0.49, 0.52, 0.46]}, "seebeck_mass_in_electron_masses": {"300 K": [0.32, 0.33, 0.5, 2.0], "600 K": [0.41, 0.43, 0.67, 2.0], "900 K": [0.68, 0.71, 0.98, 2.0]}, "highest_power_factor_over_relaxation_time_1e10_W_per_m_K2_s": {"300 K": 21, "600 K": 71, "900 K": 130}, "doping_at_that_power_factor_per_cm3": {"300 K": 1e+21, "600 K": 1e+21, "900 K": 1e+21}, "seebeck_coefficient_at_that_power_factor_microvolt_per_K": {"300 K": -60, "600 K": -109, "900 K": -148}, "with_a_coefficient_of_at_least_100_microvolt_per_K": {"highest_power_factor_over_relaxation_time_1e10_W_per_m_K2_s": {"300 K": 2.1}, "doping_at_that_power_factor_per_cm3": {"300 K": 2e+19}, "seebeck_coefficient_at_that_power_factor_microvolt_per_K": {"300 K": -130}}, "gap_of_these_bands_eV": 1.88}, "ground_state": {"method": "r²SCAN", "program": "dft", "energy_above_hull_meV_per_atom": 6, "magnetic_order": "none"}, "notes_on_the_results": {"notes": ["The bands are r²SCAN's, corrected by a fit to HSE06's own levels at 42 k-points. Near the edges the fit misses a point that is left out of it by about 3 meV, on average.", "The bands have a gap of 1.88 eV, against a gap of 1.52 eV in r²SCAN with spin–orbit coupling.", "Within 0.3 eV of their bottom, the conduction bands have minima at Γ (one valley).", "The sums count the calculated bands' states within 1.2 eV of the band edges, with BoltzTraP2's limit on the Fermi function's argument (fd._FD_XMAX) set to 60. For the second set, our script finds the mean squared velocity at each energy in bins of 0.005 meV, on up to eight randomly shifted k-meshes.", "BoltzTraP2 interpolated the bands from 143 k-points that symmetry leaves distinct, and misses further points near the edges by about 2 meV. As a check, the sums were repeated with those further points in the interpolation, with other random shifts. That changes the given tables of Seebeck coefficients and conductivities by 3% or less, with a coefficient's size taken as at least 86 μV/K and at most 500.", "The undoped values hang on the gap, and the coefficient above all on the assumption that electrons and holes have the same relaxation time. At 900 K the two sets disagree even in its sign, so the bands alone don't settle it. At 900 K they hold only for a perfect crystal, since a real one's defects can outnumber so few carriers. At 300 and 600 K so few carriers cross the gap that they aren't given.", "The highest power factor is sought among the dopings of 10¹⁷ to 10²¹ per cm³ that give the coefficient the carriers' own sign, and leave the Fermi level within 0.5 eV of the gap. At 300, 600 and 900 K it is still rising at one of those limits. At 300 K its coefficient is under 100 μV/K in size, so the carriers' own conduction of heat would leave a poor thermoelectric."], "on_the_method": {"known_error": "In our only tests with gaps over 1 eV in r²SCAN, on three oxides and TiCoSb, whose gaps reach 2.2 eV, it fell short of all 14 measured coefficients, typically by a third."}}, "run_times": {"this_property": ["r²SCAN+SOC single point with band energies, 3 runs (8 atoms, 54 k-points): from 17 s (bands at 6 k-points) to 24 s (bands at 19 k-points) on 4 vCPUs (AMD EPYC), summing to 60 s.", "r²SCAN+SOC single point with band energies, 2 runs (8 atoms, 54 k-points): 17 s (bands at 74 k-points) and 20 s (bands at 80 k-points) on 16 vCPUs (AMD EPYC).", "Gaussian-process model of a hybrid's correction to the bands, 3 runs: 1 to 2 s each on 4 vCPUs, summing to 5 s.", "HSE06+SOC single point with band energies, 2 runs (8 atoms, 32 k-points, light settings): 1.9 min (bands at 16 k-points) and 3.4 min (bands at 20 k-points) on 16 vCPUs (AMD EPYC).", "BoltzTraP2, band interpolation and Boltzmann transport, 2 runs (8 atoms, 20 bands): 25 s (143 irreducible k-points) and 30 s (171 irreducible k-points) on 4 vCPUs (AMD EPYC).", "BoltzTraP2, band interpolation and search for valleys (8 atoms, 20 bands, 143 irreducible k-points): 13 s on 4 vCPUs (AMD EPYC).", "Together these used 1.7 vCPU-hours."]}}